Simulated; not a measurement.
{"material": "amorphous Si₉₁Sr₉ oxide", "nominal_atomic_percent": {"O": 65.64, "Si": 31.27, "Sr": 3.09}, "how_its_cells_were_made": "The learned potential PET-MAD-S 1.6 cooled 6 melts of about 99 atoms (starting temperature 4200 to 4400 K) at 91 to 96 K/ps, with its pressure corrected to DFT's, to 45% of their starting temperature, and then to 300 K in a few ps. VASP, in r²SCAN+rVV10 without spin, then relaxed each glass's atoms and volume at 0 K. Springs kept the hot anions from pairing. So fast a quench leaves more disorder than a real glass has, and the composition may really crystallise or unmix.", "cell": "Number 4 of 6. One cell's values scatter about the glass's.", "atoms_in_the_cell": {"O": 65, "Si": 31, "Sr": 3}, "structure": {"method": "A learned potential's quench, last relaxed in r²SCAN+rVV10 by our DFT code.", "cubic_cell_side_angstrom": 11.334, "positions_angstrom": {"O": [[4.73, 0.21, 6.76], [1.29, 4.54, 0.54], [6.4, 10.67, 1.78], [4.55, 2.75, 9.3], [9.52, 5.11, 3.84], [2.8, 5.9, 8.35], [0.33, 6.96, 1.39], [4.37, 7.48, 9.73], [4.93, 6.0, 0.52], [10.75, 3.68, 2.1], [9.33, 5.04, 8.81], [7.11, 8.82, 3.57], [11.01, 7.01, 7.87], [2.41, 7.37, 3.53], [7.12, 6.45, 1.83], [4.26, 8.31, 5.07], [1.33, 10.52, 10.57], [7.69, 3.96, 5.43], [3.12, 1.14, 10.77], [2.03, 2.74, 5.52], [2.17, 6.76, 10.81], [8.72, 1.93, 6.95], [2.34, 10.46, 6.27], [6.67, 3.32, 7.77], [4.26, 4.22, 7.21], [0.88, 5.1, 3.84], [6.9, 7.16, 10.63], [6.36, 1.83, 5.58], [5.6, 5.17, 9.39], [0.24, 0.77, 6.13], [5.53, 1.7, 2.33], [6.69, 8.52, 6.18], [8.03, 1.38, 1.31], [3.37, 3.16, 3.05], [1.89, 8.28, 8.67], [0.14, 4.35, 7.51], [4.38, 9.12, 7.48], [7.54, 6.51, 4.75], [4.81, 6.57, 3.14], [10.28, 8.32, 3.07], [4.53, 9.13, 2.72], [9.13, 7.77, 0.76], [9.43, 5.72, 6.35], [0.11, 9.88, 4.83], [1.11, 1.34, 8.98], [10.07, 11.28, 10.57], [5.69, 4.3, 2.43], [0.09, 9.69, 7.41], [3.11, 10.99, 8.74], [4.28, 3.16, 0.55], [10.86, 8.8, 9.78], [5.79, 1.13, 11.14], [2.6, 5.87, 5.71], [11.0, 9.55, 0.95], [8.61, 5.3, 0.02], [11.02, 6.02, 10.44], [10.8, 2.95, 4.63], [5.85, 10.82, 4.41], [0.64, 1.82, 0.72], [10.43, 3.52, 10.78], [1.39, 1.35, 3.73], [4.94, 6.65, 6.89], [3.95, 1.17, 4.56], [9.19, 8.52, 5.33], [0.33, 7.3, 5.12]], "Si": [[10.4, 5.5, 7.62], [5.13, 8.18, 6.41], [5.64, 5.84, 1.98], [1.56, 6.4, 4.55], [0.62, 1.94, 5.07], [9.8, 4.96, 10.34], [3.61, 10.53, 7.32], [2.81, 7.17, 9.4], [5.35, 3.88, 8.43], [10.52, 8.11, 1.51], [0.91, 6.07, 0.17], [6.54, 0.91, 1.28], [7.66, 8.11, 4.93], [7.45, 2.7, 6.45], [3.96, 7.86, 3.56], [2.79, 2.13, 4.13], [10.65, 8.47, 4.62], [0.21, 3.3, 0.7], [8.52, 5.28, 5.12], [11.11, 10.1, 10.71], [0.27, 8.39, 8.41], [5.45, 6.45, 10.38], [2.09, 0.38, 9.79], [0.73, 10.53, 6.19], [4.47, 1.99, 10.77], [3.64, 5.72, 6.95], [4.72, 3.07, 2.1], [5.29, 0.69, 5.32], [5.96, 9.89, 3.1], [10.84, 4.25, 3.59], [7.95, 6.71, 0.47]], "Sr": [[10.01, 1.69, 8.89], [2.06, 3.26, 8.07], [10.16, 0.62, 1.66]]}}, "density": {"method": "The volume that VASP's r²SCAN+rVV10 gave after the learned potential's quench.", "known_error": "It was 4% from the measured density (root mean square) in 45 oxide glasses and dense films.", "g_per_cm3": 2.48}, "thermal_conductivity": {"method": "Calculated by the harmonic theory of Allen and Feldman, in r²SCAN+rVV10 without spin, by our plane-wave PAW DFT code. That relaxed the cell's atoms again at its volume, to 0.003 eV/Å, and found its force constants by perturbation theory, at 500 eV and Γ. They were interpolated to 4×4×4 wavevectors, with the long-ranged forces of the Born charges. A mode's diffusivity sums its couplings to the others by the heat flux, and we gave that sum's delta function a Gaussian's standard deviation of 1.5 meV, which is four spacings of the lower half of the modes. The modes have Bose–Einstein statistics, and the structure is frozen at every temperature. Anharmonicity, the long free paths of sound waves, any electrons' heat and a film's interfaces are left out.", "known_error": "It usually reads low, and it failed its check on films. For about 55 bulk oxide glasses at room temperature, it gave a median 0.8 of the measured value, and 0.65 to 1.1 for eight in ten. About a quarter of those were measured as diffusivities, which we multiplied by our own heat capacities. For 19 oxide and nitride films the median was 0.8 too, but that range was 0.5 to 1.6, and it predicted the changes between one laboratory's films no better than assuming none. In–Zn and In–Ga–Zn oxides read 0.45 to 0.75, and no oxide of Hf or Zr could be checked. Other temperatures are nearly unchecked, and the cold values can be much lower still, as Si₃N₄'s was at 100 K.", "at_300_k_w_per_m_k": 0.844, "along_x_y_and_z_at_300_k_w_per_m_k": [0.84, 0.869, 0.823], "by_temperature_w_per_m_k": {"100 K": 0.419, "150 K": 0.582, "200 K": 0.697, "250 K": 0.781, "300 K": 0.844, "400 K": 0.932, "500 K": 0.988, "600 K": 1.02}}, "dielectric_response": {"method": "Perturbation theory in r²SCAN+rVV10 by our DFT code, on a shifted 2×2×2 mesh, with the ions' part from the harmonic modes at Γ. One soft mode can dominate that part in a cell.", "known_error": "These weren't themselves checked against measurements. In 356 oxide cells both constants were a median 2% above those of a method in VASP, whose static constant erred by about 25% against measured oxides. That one was 1.6 to 1.8 times too high for five of nine films with much La or Zr, and only 0.4 to 0.6 of the four highest measured constants, those of Nb₂O₅, SrTa₂O₆, LaLuO₃ and a bismuth borate.", "electronic_dielectric_constant": 2.25, "static_dielectric_constant": 4.86, "mean_born_charges_e": {"O": -1.63, "Si": 3.19, "Sr": 2.36}}, "run_times": ["r²SCAN+rVV10 relaxation, perturbation theory with a field and Allen–Feldman sums in our DFT code (99 atoms): 402 s on 16 vCPUs (AMD EPYC)."]}